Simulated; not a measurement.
{"material": "amorphous Si₇₁B₂₁Ca₈ oxide", "nominal_atomic_percent": {"B": 7.46, "Ca": 2.84, "O": 64.48, "Si": 25.22}, "how_its_cells_were_made": "The learned potential PET-MAD-S 1.6 cooled 6 melts of about 101 atoms (starting temperature 4400 to 4500 K) at 120 K/ps, with its pressure corrected to DFT's, to 45% of their starting temperature, and then to 300 K in a few ps. VASP, in r²SCAN+rVV10 without spin, then relaxed each glass's atoms and volume at 0 K. Springs kept the hot anions from pairing. So fast a quench leaves more disorder than a real glass has, and the composition may really crystallise or unmix.", "caution": "Some of these results are doubtful; see the notes after them.", "cell": "Number 6 of 6. One cell's values scatter about the glass's.", "atoms_in_the_cell": {"B": 8, "Ca": 3, "O": 67, "Si": 26}, "structure": {"method": "A learned potential's quench, last relaxed in r²SCAN+rVV10 by our DFT code.", "cubic_cell_side_angstrom": 11.173, "positions_angstrom": {"B": [[5.3, 4.5, 3.63], [2.94, 2.34, 1.23], [2.87, 1.37, 5.51], [9.09, 1.81, 5.76], [1.44, 6.79, 8.45], [9.21, 8.33, 6.87], [6.73, 2.99, 8.16], [4.87, 6.05, 10.8]], "Ca": [[9.76, 4.17, 4.72], [6.26, 1.44, 5.47], [3.29, 6.64, 2.17]], "O": [[2.13, 7.24, 0.44], [9.41, 4.92, 2.01], [0.63, 7.32, 9.38], [6.35, 9.15, 1.5], [8.16, 10.77, 2.72], [8.25, 5.94, 3.97], [11.07, 11.09, 4.75], [8.1, 2.7, 5.62], [2.68, 10.23, 3.29], [8.22, 1.7, 1.13], [6.45, 7.8, 8.24], [4.07, 1.14, 5.83], [11.08, 5.94, 5.07], [1.96, 10.03, 8.37], [8.54, 7.41, 6.11], [2.38, 9.52, 5.83], [3.32, 1.12, 1.71], [5.78, 2.69, 0.32], [4.54, 5.88, 9.5], [1.66, 7.51, 7.3], [10.82, 6.19, 0.29], [9.04, 8.29, 8.23], [8.08, 5.96, 9.2], [4.6, 5.07, 0.58], [0.47, 3.26, 3.76], [6.82, 0.62, 10.33], [4.64, 5.62, 3.53], [6.37, 6.04, 5.87], [5.52, 7.16, 0.13], [1.31, 5.54, 2.82], [7.9, 7.1, 1.63], [2.06, 5.58, 8.63], [4.11, 5.23, 6.95], [5.8, 10.32, 8.51], [3.95, 8.51, 7.81], [7.73, 8.26, 10.5], [1.69, 1.64, 5.22], [10.41, 2.19, 5.57], [2.69, 3.38, 2.13], [5.76, 9.36, 6.17], [9.5, 4.14, 10.6], [5.4, 3.81, 4.89], [10.34, 7.23, 2.9], [5.83, 10.39, 3.84], [5.96, 0.53, 1.66], [2.77, 2.56, 11.08], [1.61, 7.83, 3.83], [8.83, 0.47, 6.08], [0.35, 3.73, 1.12], [3.59, 3.45, 8.79], [1.81, 1.45, 8.83], [11.09, 0.19, 7.42], [7.52, 3.31, 9.22], [6.75, 8.01, 4.19], [9.81, 1.61, 3.23], [4.31, 1.05, 9.52], [6.35, 1.66, 7.94], [11.01, 8.73, 0.21], [9.98, 9.25, 6.26], [10.15, 11.06, 1.13], [7.12, 4.85, 0.19], [6.26, 3.93, 7.34], [4.11, 8.37, 4.24], [6.04, 3.92, 2.59], [1.01, 1.06, 2.82], [0.09, 10.98, 9.98], [1.58, 10.52, 0.92]], "Si": [[1.2, 3.91, 2.5], [0.94, 0.09, 8.65], [0.68, 7.37, 11.01], [5.89, 4.15, 1.0], [0.45, 6.63, 3.78], [7.48, 6.86, 5.06], [10.29, 10.83, 6.12], [0.11, 10.31, 0.27], [10.35, 4.72, 0.67], [9.18, 0.73, 2.08], [6.89, 7.89, 0.65], [6.74, 1.41, 0.56], [2.59, 9.02, 4.32], [6.61, 10.45, 2.41], [0.15, 1.54, 4.18], [3.09, 2.11, 9.56], [8.99, 6.39, 2.57], [5.56, 8.99, 4.63], [5.79, 0.62, 9.09], [2.13, 0.13, 2.21], [2.45, 8.91, 7.34], [5.47, 4.77, 6.22], [7.84, 7.56, 9.04], [5.48, 8.97, 7.72], [3.56, 5.03, 8.47], [8.06, 4.59, 10.06]]}}, "density": {"method": "The volume that VASP's r²SCAN+rVV10 gave after the learned potential's quench.", "known_error": "It was 4% from the measured density (root mean square) in 45 oxide glasses and dense films.", "g_per_cm3": 2.39}, "thermal_conductivity": {"method": "Calculated by the harmonic theory of Allen and Feldman, in r²SCAN+rVV10 without spin, by our plane-wave PAW DFT code. That relaxed the cell's atoms again at its volume, to 0.003 eV/Å, and found its force constants by perturbation theory, at 500 eV and Γ. They were interpolated to 4×4×4 wavevectors, with the long-ranged forces of the Born charges. A mode's diffusivity sums its couplings to the others by the heat flux, and we gave that sum's delta function a Gaussian's standard deviation of 1.5 meV, which is four spacings of the lower half of the modes. The modes have Bose–Einstein statistics, and the structure is frozen at every temperature. Anharmonicity, the long free paths of sound waves, any electrons' heat and a film's interfaces are left out.", "known_error": "It usually reads low, and it failed its check on films. For about 55 bulk oxide glasses at room temperature, it gave a median 0.8 of the measured value, and 0.65 to 1.1 for eight in ten. About a quarter of those were measured as diffusivities, which we multiplied by our own heat capacities. For 19 oxide and nitride films the median was 0.8 too, but that range was 0.5 to 1.6, and it predicted the changes between one laboratory's films no better than assuming none. In–Zn and In–Ga–Zn oxides read 0.45 to 0.75, and no oxide of Hf or Zr could be checked. Other temperatures are nearly unchecked, and the cold values can be much lower still, as Si₃N₄'s was at 100 K.", "at_300_k_w_per_m_k": 0.918, "along_x_y_and_z_at_300_k_w_per_m_k": [0.788, 0.987, 0.981], "by_temperature_w_per_m_k": {"100 K": 0.464, "150 K": 0.642, "200 K": 0.764, "250 K": 0.853, "300 K": 0.918, "400 K": 1.01, "500 K": 1.06, "600 K": 1.1}}, "dielectric_response": {"method": "Perturbation theory in r²SCAN+rVV10 by our DFT code, on a shifted 2×2×2 mesh, with the ions' part from the harmonic modes at Γ. One soft mode can dominate that part in a cell.", "known_error": "These weren't themselves checked against measurements. In 356 oxide cells both constants were a median 2% above those of a method in VASP, whose static constant erred by about 25% against measured oxides. That one was 1.6 to 1.8 times too high for five of nine films with much La or Zr, and only 0.4 to 0.6 of the four highest measured constants, those of Nb₂O₅, SrTa₂O₆, LaLuO₃ and a bismuth borate.", "electronic_dielectric_constant": 2.31, "static_dielectric_constant": 5.13, "mean_born_charges_e": {"B": 2.14, "Ca": 2.39, "O": -1.64, "Si": 3.3}}, "notes_on_the_results": {"caution": ["In this cell, as last relaxed in r²SCAN+rVV10 by our DFT code, boron has only two neighbours within 2 Å at 1 of 8 sites. The learned potential's fast quench often leaves such atoms, which a real glass needn't have. In r²SCAN+rVV10, cells with them typically have a harmonic mode at 1,800 to 2,100 cm⁻¹, which cells without them lack."]}, "run_times": ["r²SCAN+rVV10 relaxation, perturbation theory with a field and Allen–Feldman sums in our DFT code (104 atoms): 517 s on 16 vCPUs (AMD EPYC)."]}